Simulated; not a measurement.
{"formula": "BiMg30VO32", "space_group": "P4/mmm", "property": "relaxed structure and formation energy", "method": {"name": "r²SCAN+U (U = 1 eV on V)", "program": "dft", "known_error": "On oxides and halides with a U in our tests, it missed measured formation enthalpies by 0.03 eV per atom and volumes by 1% on average. Its competing phases and elements may have used any of our builds. Put on one zero, their energies agreed within 0.13 meV per atom in nine of ten, but about one magnetic run in fifty ended in another state."}, "notes": ["A learned potential took the relaxation's first steps, and DFT finished it. No distortion of lower symmetry was looked for, except any that an order of spins or orbitals brings, so the crystal may be unstable against one.", "The values with spin–orbit coupling rest on a further run, with no atom moved and the spins started along c. All the others leave it out.", "The hull is built from a list of measured and predicted phases of these elements, in the same method. Most of those were relaxed by a learned potential and then loosely by DFT, which in a few left the potential's cell as it was.", "The energies of the metals with a U, and of O₂, F₂ and Cl₂, each have a shift that is fitted to measured formation enthalpies.", "A label such as Mg1 counts that element's sites, in the structure's order.", "The formation energy is relative to rhombohedral Bi, hcp Mg, V's fitted energy and O₂'s fitted energy.", "Its band edges weren't searched for again with spin–orbit coupling, so its gap with that may be too wide. Its two gaps alone don't show whether spin–orbit coupling has inverted the bands.", "In our tests on oxides, the gap in r²SCAN with a U missed measured ones by 0.5 eV on average, and was about as often too wide as too narrow.", "With spin–orbit coupling a gap in r²SCAN+U is usually too narrow, unless the bands are inverted, so it needn't be nearer the real one than the gap without.", "r²SCAN+U can choose the wrong magnetic order, or give one to a crystal that really has none."], "values": {"formation_energy_eV_per_atom": -2.859, "energy_above_hull_meV_per_atom": 117, "band_gap_eV": 0.53, "density_g_per_cm3": 4.01, "volume_Å3_per_atom": 9.7, "magnetic_order": "antiferromagnetic", "kind_of_order_is_decided_in_this_method": true, "net_moment_μB_per_formula_unit": 0.0, "formation_energy_with_spin_orbit_eV_per_atom": -2.86, "band_gap_with_spin_orbit_eV": 0.28, "dimensions_of_bonding": 3, "is_polar": false, "nearest_neighbours_Å": {"Mg–O": 1.86, "V–O": 2.14, "Bi–O": 2.3}, "neighbours": {"Bi": "6 O (4 at 2.30 and 2 at 2.45 Å) [BiO₆ octahedron]", "Mg1": "6 O (2 at 1.86 and 4 at 2.18 Å, the nearest two 180° apart) [MgO₆ octahedron, uneven bonds]", "Mg2, Mg3, Mg5 and Mg8": "6 O at 2.07 to 2.17 Å [MgO₆ octahedron, angles 85 to 97°]", "Mg4": "6 O (2 at 1.95, 2 at 2.10 and 2 at 2.19 Å) [MgO₆ octahedron, uneven bonds]", "Mg6 and Mg7": "6 O at 2.09 to 2.22 Å [MgO₆ octahedron, angles 85 to 100°]", "V": "6 O (4 at 2.14 and 2 at 2.19 Å) [VO₆ octahedron]", "O1": "5 Mg (1 at 1.86 and 4 at 2.16 Å) and 1 Bi at 2.45 Å", "O2 and O6": "5 Mg at 2.07 to 2.17 Å and 1 V at 2.14 to 2.19 Å", "O3, O5, O7 and O8": "6 Mg at 2.07 to 2.19 Å", "O4": "5 Mg (1 at 1.95, 2 at 2.17 and 2 at 2.22 Å) and 1 Bi at 2.30 Å"}, "shortest_distances_of_other_pairs_Å": {"Mg–V": 2.93, "Mg–Mg": 2.96, "Bi–Mg": 3.07}, "lowest_mixture_of_other_formulas": [{"formula": "MgO", "space_group": "Fm-3m", "share_of_atoms": 0.906, "formation_energy_eV_per_atom": -3.047, "structure_is_from": "the Materials Project"}, {"formula": "MgVO3", "space_group": "Cmcm", "share_of_atoms": 0.078, "formation_energy_eV_per_atom": -2.749, "structure_is_from": "the Materials Project"}, {"formula": "Bi", "share_of_atoms": 0.016}], "energy_above_that_mixture_meV_per_atom": 117}, "structure": {"cell": {"a": 8.486, "c": 8.625}, "sites": [["Bi", "1a", 0, 0, 0], ["Mg", "1b", 0, 0, 0.5], ["Mg", "1d", 0.5, 0.5, 0.5], ["Mg", "2e", 0, 0.5, 0.5], ["Mg", "2f", 0, 0.5, 0], ["Mg", "4j", 0.2557, 0.2557, 0], ["Mg", "4k", 0.2507, 0.2507, 0.5], ["Mg", "8s", 0.2532, 0, 0.2572], ["Mg", "8t", 0.2497, 0.5, 0.2514], ["V", "1c", 0.5, 0.5, 0], ["O", "2g", 0, 0, 0.2843], ["O", "2h", 0.5, 0.5, 0.2537], ["O", "4i", 0, 0.5, 0.2535], ["O", "4l", 0.2707, 0, 0], ["O", "4m", 0.2566, 0, 0.5], ["O", "4n", 0.248, 0.5, 0], ["O", "4o", 0.2513, 0.5, 0.5], ["O", "8r", 0.2503, 0.2503, 0.2492]], "relaxed_in": "r²SCAN+U (U = 1 eV on V)", "before_relaxation": {"source": "a calculated one from the Materials Project", "space_group": "P4/mmm", "cell": {"a": 8.645, "c": 8.642}, "sites": [["Bi", "1a", 0, 0, 0], ["Mg", "1b", 0, 0, 0.5], ["Mg", "1d", 0.5, 0.5, 0.5], ["Mg", "2e", 0, 0.5, 0.5], ["Mg", "2f", 0, 0.5, 0], ["Mg", "4j", 0.2565, 0.2565, 0], ["Mg", "4k", 0.2512, 0.2512, 0.5], ["Mg", "8s", 0.2571, 0, 0.2571], ["Mg", "8t", 0.2504, 0.5, 0.2518], ["V", "1c", 0.5, 0.5, 0], ["O", "2g", 0, 0, 0.2693], ["O", "2h", 0.5, 0.5, 0.255], ["O", "4i", 0, 0.5, 0.2536], ["O", "4l", 0.2688, 0, 0], ["O", "4m", 0.2529, 0, 0.5], ["O", "4n", 0.2474, 0.5, 0], ["O", "4o", 0.2501, 0.5, 0.5], ["O", "8r", 0.2496, 0.2496, 0.2492]]}}, "notes_on_the_results": {"notes": ["Through its 6 O, Bi shares edges with 12 Mg, and corners with 6 Mg. Through its 6 O, each Mg shares edges with 0 to 1 Bi, 10 to 12 Mg and 0 to 1 V, and corners with 0 to 2 Bi, 2 to 6 Mg (Mg–O–Mg 168 to 180°) and 0 to 2 V. Through its 6 O, V shares edges with 12 Mg, and corners with 6 Mg.", "No other structure of this formula was found to lie lower.", "Occupations of the d shells' natural orbitals, out of 1 for each spin, with U = 1 eV on V: V, majority 0.99 × 3, 0.16, 0.15 and minority 0.14, 0.13, 0.05 × 3.", "Whether the band gap is direct is left open, since the calculated cell, of 128 atoms, is nearly 64 copies of a smaller one, whose bands it folds together."]}, "run_times": {"relaxation_and_ground_state": ["The learned potential PET-OMat, first guess at the structure, which DFT may not use (64 atoms): 14 s on 4 vCPUs (AMD EPYC).", "r²SCAN+U single point, 13 runs (spin-polarised): from 9 s (64 atoms, 3×3×3 k-mesh, light settings) to 66 s (128 atoms, 2×2×2 k-mesh, light settings) on 16 vCPUs, summing to 5.6 min.", "r²SCAN+U search for the lowest filling of the orbitals (64 atoms, 4 k-points, spin-polarised, light settings): 29 s on 4 vCPUs (AMD EPYC).", "r²SCAN+U relaxation (64 atoms, 54 k-points, spin-polarised, 11 steps): 61 s on 16 vCPUs (AMD EPYC).", "r²SCAN+U single point (64 atoms, 3×3×3 k-mesh, light settings): 24 s on 4 vCPUs (AMD EPYC).", "r²SCAN+U single point with band energies, 3 runs (128 atoms, spin-polarised): from 43 s (8 k-points, bands at 11 k-points) to 6.5 min (36 k-points, bands at 14 k-points) on 16 vCPUs, summing to 12 min.", "r²SCAN+U+SOC single point with band energies (128 atoms, 8 k-points, bands at 11 k-points): 19 min on 16 vCPUs (Intel Xeon).", "Together these used 10 vCPU-hours."]}}